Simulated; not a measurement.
{"film": "amorphous In–Ga–Zn oxide (In:Ga:Zn = 1:3:2)", "defect": "one added H", "method": "Plane-wave PAW DFT in VASP 6.6.1, with the potentials In_d, Ga_d_GW, Zn, O and H, at 450 eV, in a periodic amorphous cell of about 72 metal atoms, made self-consistent at the one k-point (¼, ¼, ¼). Each run begins with a rough one in PBEsol, which in a charged cell gives a BRMIX warning, as it starts from neutral atoms. Every run is a single point at a structure that r²SCAN relaxed in our DFT code, in a cell that a learned potential had quenched. A defect's structure is a minimum from a search about one site. It needn't be the lowest there, nor its charge the stable one. The cell has one defect for about 100 O, and a uniform background cancels any charge. Its O are matched to the perfect film's by the least movement, which also names any vacant site, and a distance from the defect is from the nearest of that site and its H. r²SCAN and LAK are meta-GGAs, and HSE06 is a screened hybrid. A shift is a core electron's binding energy, as XPS sees it, less its element's mean in the perfect cell. An initial-state shift has no hole, and is that of the depth of r²SCAN's 1s level, for the metals too. A shift with the hole comes from the cost in total energy of taking an electron from one atom's O 1s, In 3d, Ga 2p or Zn 2p shell and out of the cell, while the valence electrons relax, without spin, and the atoms and the other core electrons are held. That cost less the 1s level's depth is set against its mean over eight O, or two atoms of that metal, drawn at random from the perfect cell, and the difference is added to the initial-state shift. A defect's cell is aligned with the perfect one on the levels of the half of the atoms that lie furthest from the defect. The atoms described are any hydroxyl's O, the nearest metal to any H on metal and, where electrons are trapped, the nearby metal or pair of metals whose spheres gain most s electrons in r²SCAN. Beside an H, those must also match the metals that hold the electrons in our DFT code. If that leaves no O or no metal, the most changed one is added, which is that within 4 Å whose 1s level the defect moves most, up or down. In, Ga and Zn count as bonded to O within 2.65, 2.35 and 2.5 Å, and to H within 2.45, 2.2 and 2.25, and H to O within 1.3.", "film's_making": "The film is modelled by 8 cubic, periodic and stoichiometric cells of 168 atoms, with no surface and no hydrogen of their own. A learned potential cooled each from a melt, at 10 K/ps from 1,900 to 700 K, at no pressure. r²SCAN relaxed the cells to zero pressure, though a cube keeps a shear stress of about 1 GPa, and aged them: it put a vacancy (neutral, and +2) or a proton at each O, or a hydride beside each metal atom, relaxed, undid that and relaxed again, and kept any form that was over 0.04 eV lower with no O–O or metal–metal bond. A wider search can still find lower ones. A sputtered or ALD film isn't made so, and its structure may differ.", "known_errors": "An initial-state shift can have the wrong sign beside a defect: in our first 450 or so defects, r²SCAN's hole added 0.4 to 1.0 eV at a hydroxyl, and took 0.3 to 1.0 eV from a metal with trapped electrons, 0.2 ± 0.1 from a hydride's metal and 0.1 ± 0.2 from an O beside a vacancy. Beside a charged defect that was alone, with no free carriers, the shifts would be roughly 0.2 eV higher for each positive charge and lower for each negative one, which can be 100% of them, and that isn't added. The few drawn atoms leave the zero of the shifts with a hole unsure by about 0.04 eV, or 8% of a shift of 0.5 eV. In five defects' cells, a cutoff of 600 eV or four k-points moved r²SCAN's shifts by at most 0.01 eV, or 2% of their mean size. Between gases, such shifts were within about 5% of those of PySCF with all electrons, though each metal had only two or three gases. No larger cell was tried, and no second code has repeated a film.", "lab_check": "Against hydroxyls' measured O 1s shifts in eight crystalline hydroxides and oxyhydroxides, r²SCAN's were 14% (0.16 eV) off on average, mostly too small, which passes our bar of 25%. LAK's and HSE06's were 12% off. In amorphous InGaZnO₄, ZnGa₂O₄ and ZnAl₂O₄, seven separations of O 1s from a metal's line, less the same in that metal's own oxide, were 92% (0.23 eV) off in r²SCAN, which misses that bar, though the sources themselves scatter by 0.1 to 0.3 eV. The shifts of metal–metal bonds in GaSe and InSe had the right sign and were 33% too small, but are too few for a test. No shift at a vacancy or a hydride was checked.", "series": "XPS shifts: added H atoms in amorphous In–Ga–Zn oxide (In:Ga:Zn = 1:3:2)", "cell": {"name": "cell 1, site 87, from a later search", "atoms_with_no_defect": "In12 Ga36 Zn24 O96", "side_Å": 12.82, "film's_density_g/cm³": 5.48}, "charge": "+1", "hydrogen_is": "a hydroxyl", "atoms_within_4_Å_of_the_defect_or_described_below,_by_their_numbers_in_this_cell,_xyz_in_Å": "H 168: 0.00 0.00 0.00; O 97: -0.54 -0.21 0.79; O 154: 1.13 0.34 -1.36; Zn 60: 0.28 -1.89 1.34; O 143: -1.46 -0.66 -2.01; In 3: -1.15 1.61 1.67; Ga 29: 0.28 -0.52 -2.72; O 87: 1.99 -2.00 0.09; Zn 69: 0.83 2.25 -1.60; Ga 39: -2.19 0.99 -1.69; O 76: 0.04 2.92 0.55; O 118: -0.52 -3.05 -0.16; In 9: 2.96 -0.44 -0.85; O 126: -2.83 1.32 0.02; Ga 42: -1.80 -2.36 -1.26; O 111: -0.96 2.17 -2.24; O 167: 1.57 -1.16 2.75; O 148: 2.67 1.61 1.61; Ga 22: 1.81 0.64 3.00; O 92: 0.23 1.57 3.23; O 149: 0.91 -2.26 -2.69; Ga 44: 1.81 3.16 0.98; In 10: -3.76 -0.42 0.86; O 104: -3.24 -2.16 -0.16; Ga 16: 1.15 -3.62 -0.87; O 99: 2.35 3.07 -0.78; O 81: -2.97 0.76 2.50", "about_this_form": ["The film doesn't go back once this defect is undone, so its changes include a lasting rearrangement."], "atoms": [{"line": "O 1s of atom 97", "is": "a hydroxyl's O", "neighbours_(and_how_many_O_each_metal_has)": "Zn at 1.95 Å (5 O), In at 2.10 Å (6 O); H at 0.983 Å", "from_the_defect_Å": 0.98, "in_the_perfect_film": "Ga at 1.87 Å (4 O), Zn at 2.00 Å (5 O), In at 2.12 Å (5 O)", "moved_from_there_Å": 1.44, "initial-state_shift_in_r²SCAN_eV": -0.08, "of_which_the_change_from_the_perfect_film_eV": -0.15, "shift_with_the_hole_eV": {"r²SCAN": 0.59, "LAK": 0.73, "HSE06": 0.58}}, {"line": "In 3d of atom 3", "is": "the most changed metal within 4 Å", "neighbours": "O at 2.08, 2.09, 2.10, 2.17, 2.38 and 2.39 Å; nearest metal Zn at 2.94 Å", "from_the_defect_Å": 2.59, "in_the_perfect_film": "O at 2.06, 2.10, 2.12, 2.16 and 2.32 Å; nearest metal Zn at 2.96 Å", "moved_from_there_Å": 0.19, "initial-state_shift_in_r²SCAN_eV": -0.15, "of_which_the_change_from_the_perfect_film_eV": -0.55, "shift_with_the_hole_eV": {"r²SCAN": -0.09, "LAK": -0.06, "HSE06": -0.1}}], "other_atoms_within_4_Å": {"columns": "the atom (and its neighbours), its distance from the defect in Å, its initial-state shift in r²SCAN, and the change in that from the perfect film, in eV", "rows": ["O 154 (InGaZn) 1.80 -0.10 0.12", "Zn 60 (5 O) 2.34 -0.40 -0.34", "O 143 (Ga3) 2.57 0.35 -0.01", "Ga 29 (4 O) 2.78 0.20 0.01", "O 87 (In2GaZn) 2.82 -0.21 0.00", "Zn 69 (5 O) 2.88 -0.68 -0.05", "Ga 39 (4 O) 2.94 -0.31 -0.10", "O 76 (InGaZn2) 2.97 -0.14 -0.41", "O 118 (Ga2Zn) 3.09 -0.45 -0.17", "In 9 (5 O) 3.11 0.24 -0.01", "O 126 (In2Ga2, was In2Ga) 3.13 0.04 -0.16", "Ga 42 (4 O) 3.22 0.04 -0.07", "O 111 (InGaZn) 3.26 -0.33 -0.27", "O 167 (Ga2Zn) 3.37 -0.48 -0.16", "O 148 (InGa2) 3.51 0.44 -0.17", "Ga 22 (4 O) 3.56 -0.23 -0.14", "O 92 (InGaZn) 3.60 -0.36 -0.17", "O 149 (Ga3Zn) 3.63 0.11 -0.01", "Ga 44 (4 O) 3.77 -0.13 -0.26", "In 10 (5 O) 3.88 0.19 0.10", "O 104 (In2Ga) 3.89 0.20 0.01", "Ga 16 (6 O) 3.89 -0.48 -0.04", "O 99 (Ga2Zn) 3.95 -0.51 -0.16", "O 81 (In2GaZn, was InGaZn2) 3.95 0.39 0.41"]}, "initial-state_shifts_in_r²SCAN_of_the_cell's_95_O_other_than_a_hydroxyl's": {"mean_change_from_the_perfect_film_of_the_14_within_4_Å_eV": -0.08, "greatest_eV": {"here": 0.8, "at_the_same_sites_in_the_perfect_film": 0.8}, "number_over_+0.8_eV": {"here": 0, "at_the_same_sites_in_the_perfect_film": 0}}, "rough_addition_to_the_shifts_beside_the_defect_if_it_were_alone,_with_no_background_or_free_carriers,_as_a_point_charge_in_the_film's_calculated_static_permittivity_eV": 0.23, "mean_seconds_for_one_hole_on_16_vCPUs,_with_the_last_two_starting_from_r²SCAN's_orbitals": {"the start in PBEsol": 318, "r²SCAN": 532, "LAK": 504, "HSE06": 2943}, "run_times": ["r²SCAN ground state, with core levels and field gradients, in VASP, 2 runs (168 to 169 atoms): 674 to 764 s each on 16 vCPUs (AMD EPYC).", "single points with a core hole in r²SCAN, then LAK, then HSE06, in VASP, 2 runs (169 atoms): 4,183 to 4,416 s each on 16 vCPUs (AMD EPYC).", "LAK ground state, with core levels and field gradients, in VASP (169 atoms): 777 s on 16 vCPUs (AMD EPYC).", "HSE06 ground state, with core levels and field gradients, in VASP (169 atoms): 2,003 s on 16 vCPUs (Intel Xeon)."]}